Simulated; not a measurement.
{"formula": "Sr2PtTiO6", "space_group": "I4/m", "property": "relaxed structure and formation energy", "method": {"name": "r²SCAN", "program": "our DFT code", "known_error": "On oxides and halides in our tests, it missed measured formation enthalpies by 0.07 eV per atom and volumes by 1% on average. Its competing phases and elements may have used any of our builds. Put on one zero, their energies agreed within 0.13 meV per atom in nine of ten, but about one magnetic run in fifty ended in another state."}, "notes": ["The values with spin–orbit coupling rest on a further run, with no atom moved. All the others leave it out. In our tests on six compounds, our DFT code and VASP differed by 0.01 eV per atom on average in the coupling's effect on the formation energy.", "The hull is built from a list of measured and predicted phases of these elements, in the same method. Most of those were relaxed by a learned potential and then loosely by DFT, which in a few left the potential's cell as it was.", "In our tests the cohesive energies of 22 transition metals missed by 0.4 eV per atom on average, and a compound carries its elements' errors in proportion.", "A label such as O1 counts that element's sites, in the structure's order.", "The formation energy is relative to fcc Sr (ferromagnetic in r²SCAN, unlike the real metal; the moments lower that metal by about 8 meV per Sr atom), fcc Pt, ω-Ti (lower in r²SCAN than its usual form) and O₂ molecules.", "In our tests on compounds of Rh, Ir, Pd, Pt or Au with oxygen or a halogen, the gap in r²SCAN was typically 30 to 50% narrower than HSE06's, which may itself be too wide.", "With spin–orbit coupling a gap in r²SCAN is usually too narrow, so it needn't be nearer the real one than the gap without."], "caution": "Some of these results are doubtful; see the notes after them.", "structure": {"cell": {"a": 5.528, "c": 7.913}, "sites": [["Sr", "4d", 0, 0.5, 0.25], ["Pt", "2a", 0, 0, 0], ["Ti", "2b", 0, 0, 0.5], ["O", "4e", 0, 0, 0.2531], ["O", "8h", 0.2193, 0.2879, 0]], "relaxed_in": "r²SCAN", "before_relaxation": {"source": "a calculated one, made by putting other elements into a structure from the Materials Project or the Crystallography Open Database and relaxing it with the learned potential PET-OMat", "space_group": "I4/m", "cell": {"a": 5.586, "c": 7.978}, "sites": [["Sr", "4d", 0, 0.5, 0.25], ["Pt", "2a", 0, 0, 0], ["Ti", "2b", 0, 0, 0.5], ["O", "4e", 0, 0, 0.2532], ["O", "8h", 0.2149, 0.2917, 0]]}}, "values": {"formation_energy_eV_per_atom": -2.592, "energy_above_hull_meV_per_atom": 0, "cohesive_energy_eV_per_atom": 5.69, "band_gap_eV": 1.36, "gap_is_direct": true, "least_direct_gap_eV": 1.36, "density_g_per_cm3": 7.06, "volume_Å3_per_atom": 12.09, "magnetic_order": "none", "formation_energy_with_spin_orbit_eV_per_atom": -2.603, "band_gap_with_spin_orbit_eV": 1.25, "least_direct_gap_with_spin_orbit_eV": 1.29, "dimensions_of_bonding": 3, "is_polar": false, "nearest_neighbours_Å": {"Ti–O": 1.94, "Pt–O": 2.0, "Sr–O": 2.6}, "neighbours": {"Sr": "12 O (4 at 2.60, 4 at 2.76 and 4 at 2.98 Å) [SrO₁₂ cuboctahedron]", "Pt": "6 O at 2.00 Å [PtO₆ octahedron]", "Ti": "6 O (4 at 1.94 and 2 at 1.95 Å) [TiO₆ octahedron]", "O1": "1 Ti at 1.95 Å, 1 Pt at 2.00 Å (Ti–O–Pt 180°) and 4 Sr at 2.76 Å", "O2": "1 Ti at 1.94 Å, 1 Pt at 2.00 Å (Ti–O–Pt 164°) and 4 Sr (2 at 2.60 and 2 at 2.98 Å)"}, "shortest_distances_of_other_pairs_Å": {"Sr–Pt": 3.4, "Sr–Ti": 3.4, "Sr–Sr": 3.91, "Pt–Ti": 3.91}, "lowest_mixture_of_other_formulas": [{"formula": "Sr4PtTi3O12", "space_group": "P-1", "share_of_atoms": 0.667, "formation_energy_eV_per_atom": -3.027, "structure_is_by_analogy": true}, {"formula": "SrPtO3", "space_group": "Cmcm", "share_of_atoms": 0.333, "formation_energy_eV_per_atom": -1.721, "structure_is_by_analogy": true}], "energy_above_that_mixture_meV_per_atom": 0}, "notes_on_the_results": {"notes": ["A learned potential took the relaxation's first steps, and DFT finished it. Its relaxation looked for no distortion of lower symmetry, except any that an order of spins or orbitals brings. A separate calculation of its harmonic phonons, in the same method, gave an imaginary mode. That may mean that the crystal would distort at 0 K. These values are for the structure as given.", "Through its 12 O, Sr shares faces with 6 Sr, 4 Pt and 4 Ti, and corners with 12 Sr. Through its 6 O, Pt shares faces with 8 Sr, and corners with 6 Ti. Through its 6 O, Ti shares faces with 8 Sr, and corners with 6 Pt.", "Another structure of this formula, one built by analogy with a form of Sr₂FePtO₆, in space group P2_1/c, lies 1 meV per atom below the crystal, which counts as a tie, and has nearly the same volume.", "No moments survive from a start with parallel spins.", "The band gap is direct, at the zone-boundary point k = (0, 0, 1). The conduction bands are as low at Γ, to within 0.01 eV. Here k is in the reciprocal axes of the conventional cell."]}, "run_times": {"relaxation_and_ground_state": ["Our DFT code, r²SCAN single point, 3 runs (10 atoms): from 8 s (4×4×4 k-mesh, spin-polarised) to 11 s (300 k-points) on 4 vCPUs (AMD EPYC), summing to 27 s.", "Our DFT code, r²SCAN relaxation (10 atoms, 4×4×4 k-mesh, 5 steps): 12 s on 4 vCPUs (AMD EPYC).", "Our DFT code, r²SCAN single point with band energies, 2 runs (10 atoms, 4×4×4 k-mesh): 10 s (bands at 51 k-points) and 12 s (bands at 80 k-points) on 4 vCPUs (AMD EPYC).", "Our DFT code, r²SCAN+SOC single point with band energies (10 atoms, 4×4×4 k-mesh, bands at 8 k-points): 11 s on 4 vCPUs (AMD EPYC).", "Our DFT code, r²SCAN+SOC single point with band energies (10 atoms, 4×4×4 k-mesh, with a search for the band edges over many further k-points): 7 s on 16 vCPUs (AMD EPYC).", "Together these used 6.7 vCPU-minutes."]}}